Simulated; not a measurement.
{"material": "amorphous SiO₂/largely crystalline HfO₂ with an oxide layer of 75% Ac and 25% Gd", "family": "dipole layers between amorphous silica and largely crystalline hafnia", "design": {"dopant": "Gd", "codopant": "Ac", "share": 75}, "added_cations_1e14_per_cm2": {"Ac": 5.44, "Gd": 1.81}, "method": "Learned potentials made this structure. NEP89 quenched the two films, and PET-MAD relaxed them, and then, with every mass set to 25 u, melted the middle of the stack at 5000 K, held it at 3200 K for 4.5 ps, cooled it to 1400 K in 9 ps and then to 100 K, and relaxed it. r²SCAN in VASP at 420 eV (PAW, Γ point, dipole correction) then relaxed it for up to 12 steps, towards 0.12 eV/Å. Atoms tagged 0 stayed where the potentials put them, and those tagged 2 moved as one body. A threshold shift is the vacuum step of a blank, which is the same stack with a layer of HfO₂, less this stack's. The learned potential is poor for open 4f shells, so it melted Y in place of Gd, and only the DFT relaxation tells the two apart. There Gd is trivalent, with its 4f electrons held in the core, so their levels are left out of the gap. Our DFT code has no PAW file of Eu, Gd or Yb with 4f in the core, so VASP calculated these cells. The undoped ones are our DFT code's.", "check_against_measurements": "This method missed its check: for six elements, differences between mean shifts were 0.32 V off, where 0.25 was allowed and predicting no change gives 0.44. That supports a large change's direction, and not its size. The other quantities are unchecked. No measured shift was compared for Ac. Measured with Gd alone, in other stacks: about −0.35 V from a cap of unknown dose, though +0.11 V without the gate's silicon overlayer (Caraveo-Frescas et al., Applied Physics Letters, 2012).", "limits": "There is no silicon channel, gate metal or fixed charge, and the layer was put at the interface by hand. The potentials have no explicit long-range electrostatics. PET-MAD's energies favour large dipoles more than r²SCAN's do, so it probably exaggerates differences between layers. The slab's free faces can set its gap. The melt's height is fixed by an assumed volume for each oxide, which the added thickness mostly repeats.", "note": "This is one small glass. Its step scatters from glass to glass by 0.6 to 1.2 V, depending on the layer, so only the mean of many is a prediction. A state's shares are of its weight inside VASP's PAW spheres, and another division would give other shares.", "zero_of_the_shifts": "The blank only adds HfO₂ to HfO₂, which should shift nothing, yet its vacuum step lies 0.26 ± 0.05 V from that of the stack with no layer, for an unknown cause. So the zero of these shifts is unsure by about that much, and those from the blank were mostly more negative than the measured ones.", "threshold_shift_of_all_cells_V": {"mean": -0.62, "standard_error": 0.065, "cells": 128, "mean_from_the_stack_with_no_layer": -0.355}, "r2SCAN": {"vacuum_step_hafnia_less_silica_eV": -1.62, "slab_gap_eV": 3.574, "highest_filled_state_shares": {"O": 0.86, "Si": 0.0, "Hf": 0.01, "Ac": 0.13, "Gd": 0.0}, "lowest_empty_state_shares": {"O": 0.17, "Si": 0.0, "Hf": 0.7, "Ac": 0.0, "Gd": 0.13}, "threshold_shift_V": 0.886, "largest_force_left_eV_per_angstrom": 0.108, "dopants": {"Ac": {"effective_coordination_number": 5.26, "oxygen_bond_angstrom": 2.509, "share_of_its_oxygens_on_Si": 0.42, "share_of_its_oxygens_on_Hf": 0.58}, "Gd": {"effective_coordination_number": 5.4, "oxygen_bond_angstrom": 2.316, "share_of_its_oxygens_on_Si": 0.17, "share_of_its_oxygens_on_Hf": 1.0}}, "Si_O_Si_bridges": 43, "oxygens_on_one_Si": 10, "O_O_bonds": 0}, "structure_from_the_learned_potentials": {"cell_angstrom": [10.5, 10.5, 30.0], "elements": "O O Si O O O O O O O Si O O O Si Si O O Si Si O O Si Si O O Si O Si Si O Si Si Si Si Si O Si Si O Si O Si O O O O O Si O O O O O O Si O O O O O O O Si O O Si O O O O O O Hf Hf Hf O O O Hf O O O O O Hf O O O Hf Hf Hf O O O Hf O O O O O Hf O O O O O O O Hf O O O O Hf O Hf O O Hf Hf O O O Hf O O O O O Hf O Hf Hf Hf Hf O Hf O O O Hf O Hf O Ac Ac O O Ac Ac O Gd O O O Ac O Gd O Ac O O O", "tags": "10100010110100101111011010000011100011111111101011110000100000100001011122112221211122111112122221211212212122121111121221112222222111121112222111111111111111111111", "positions_angstrom": [[8.503, 8.847, 10.148], [10.096, 2.97, 6.202], [1.171, 9.906, 11.485], [10.276, 7.886, 8.325], [8.275, 9.634, 7.682], [0.673, 5.413, 7.443], [8.213, 4.844, 10.577], [6.567, 9.819, 5.537], [1.216, 6.372, 9.911], [6.807, 5.974, 16.47], [7.968, 6.648, 6.551], [0.233, 0.404, 17.178], [10.433, 0.871, 7.746], [6.603, 4.826, 8.543], [6.561, 7.607, 13.194], [10.237, 1.318, 6.192], [9.998, 5.39, 14.008], [8.503, 2.516, 13.141], [7.772, 1.762, 11.928], [2.274, 5.54, 10.851], [8.426, 7.992, 5.695], [3.734, 2.258, 11.243], [6.421, 7.588, 16.269], [3.906, 7.888, 8.101], [1.69, 5.25, 12.313], [9.047, 0.356, 5.567], [1.273, 0.52, 8.577], [5.052, 3.951, 6.721], [8.095, 9.594, 6.069], [8.754, 8.41, 8.633], [5.708, 4.053, 10.956], [4.83, 7.413, 10.86], [3.132, 2.714, 9.8], [2.573, 0.771, 6.037], [4.541, 2.48, 7.172], [5.128, 10.182, 6.202], [3.611, 6.421, 11.18], [2.654, 10.211, 13.398], [8.685, 9.221, 11.69], [6.525, 6.043, 13.359], [6.664, 5.08, 10.139], [6.534, 8.289, 14.723], [4.993, 3.01, 11.961], [2.712, 4.26, 9.946], [6.163, 1.888, 12.32], [2.347, 10.496, 7.473], [8.038, 0.148, 12.074], [4.578, 6.407, 7.952], [9.174, 3.556, 10.168], [10.408, 3.386, 11.129], [6.163, 6.586, 10.439], [8.154, 2.257, 10.44], [7.896, 7.128, 8.12], [5.435, 1.147, 6.884], [3.135, 2.264, 6.376], [9.962, 4.317, 7.164], [4.447, 3.683, 13.298], [4.354, 2.448, 8.778], [2.32, 7.533, 7.862], [6.473, 6.124, 6.194], [8.878, 5.3, 6.441], [1.109, 0.936, 5.357], [4.301, 8.364, 9.632], [0.96, 6.769, 8.337], [9.624, 3.639, 8.611], [4.681, 8.892, 7.087], [5.628, 5.337, 7.344], [1.862, 1.846, 9.313], [3.78, 10.468, 5.278], [2.395, 9.029, 12.185], [1.56, 0.697, 12.469], [1.07, 10.033, 9.881], [5.74, 5.655, 22.712], [6.995, 2.153, 24.293], [9.321, 1.912, 16.965], [3.448, 3.908, 19.384], [8.463, 5.657, 22.898], [5.741, 2.154, 22.711], [5.703, 0.404, 24.668], [3.756, 4.065, 15.158], [5.701, 7.41, 24.667], [3.814, 9.708, 18.613], [1.715, 8.193, 19.677], [0.246, 7.964, 16.207], [0.448, 3.906, 24.659], [9.579, 7.406, 23.186], [9.894, 2.968, 15.52], [9.867, 7.272, 21.011], [9.575, 3.711, 21.025], [7.929, 3.003, 19.663], [0.504, 1.901, 20.605], [6.997, 9.152, 24.293], [9.742, 2.184, 19.01], [3.215, 2.156, 22.907], [5.744, 9.151, 22.709], [9.578, 3.906, 23.185], [0.449, 0.405, 24.66], [4.881, 5.77, 18.772], [8.465, 9.155, 22.899], [4.757, 0.148, 20.898], [1.94, 9.654, 14.724], [4.327, 7.408, 23.197], [2.494, 2.594, 15.17], [8.145, 7.404, 24.716], [2.89, 3.906, 24.719], [4.264, 7.534, 21.047], [5.702, 3.908, 24.668], [3.195, 1.941, 18.824], [8.142, 3.906, 24.711], [1.74, 9.154, 24.293], [4.464, 4.306, 21.05], [0.448, 7.405, 24.66], [10.004, 5.495, 18.865], [1.628, 0.164, 20.594], [0.557, 5.326, 20.436], [7.049, 1.1, 19.688], [5.025, 1.055, 18.936], [0.491, 5.65, 22.703], [4.931, 7.881, 16.709], [1.741, 5.653, 24.292], [6.997, 5.656, 24.292], [5.124, 0.833, 16.936], [8.317, 0.359, 16.147], [1.673, 3.488, 20.496], [9.578, 0.406, 23.187], [3.213, 9.158, 22.907], [2.889, 0.406, 24.722], [3.214, 5.657, 22.906], [0.488, 2.154, 22.705], [8.144, 0.404, 24.714], [4.329, 0.406, 23.198], [9.513, 0.301, 21.093], [9.515, 9.274, 16.915], [3.282, 9.257, 20.419], [0.156, 9.095, 20.502], [4.33, 3.908, 23.196], [7.692, 8.222, 17.096], [5.935, 4.363, 17.516], [5.762, 3.488, 15.668], [0.49, 9.151, 22.705], [8.461, 2.155, 22.899], [1.742, 2.155, 24.291], [2.887, 7.406, 24.72], [5.65, 6.023, 20.591], [2.714, 5.802, 15.218], [2.58, 0.674, 16.627], [0.644, 3.21, 13.304], [10.293, 9.207, 12.024], [6.916, 7.702, 20.331], [6.158, 0.685, 14.886], [2.898, 6.954, 17.516], [5.536, 3.047, 19.014], [7.053, 9.77, 20.962], [8.029, 8.119, 12.648], [4.076, 0.292, 13.787], [7.245, 4.976, 19.665], [7.919, 4.553, 14.453], [2.228, 5.548, 19.316], [8.428, 6.876, 18.976], [5.37, 8.201, 12.215], [1.046, 7.07, 13.969], [9.441, 8.956, 18.897], [3.839, 4.244, 17.231], [7.786, 3.205, 17.636]]}, "structure_after_r2SCAN": {"cell_angstrom": [10.5, 10.5, 30.0], "elements": "O O Si O O O O O O O Si O O O Si Si O O Si Si O O Si Si O O Si O Si Si O Si Si Si Si Si O Si Si O Si O Si O O O O O Si O O O O O O Si O O O O O O O Si O O Si O O O O O O Hf Hf Hf O O O Hf O O O O O Hf O O O Hf Hf Hf O O O Hf O O O O O Hf O O O O O O O Hf O O O O Hf O Hf O O Hf Hf O O O Hf O O O O O Hf O Hf Hf Hf Hf O Hf O O O Hf O Hf O Ac Ac O O Ac Ac O Gd O O O Ac O Gd O Ac O O O", "tags": "10100010110100101111011010000011100011111111101011110000100000100001011122112221211122111112122221211212212122121111121221112222222111121112222111111111111111111111", "positions_angstrom": [[8.43, 8.818, 10.136], [10.096, 2.97, 6.202], [1.099, 9.822, 11.427], [10.276, 7.886, 8.325], [8.275, 9.634, 7.682], [0.673, 5.413, 7.443], [8.22, 4.824, 10.56], [6.567, 9.819, 5.537], [1.186, 6.381, 9.909], [6.676, 5.935, 16.609], [7.968, 6.648, 6.551], [0.012, 0.274, 17.098], [10.433, 0.871, 7.746], [6.603, 4.826, 8.543], [6.483, 7.537, 13.189], [10.237, 1.318, 6.192], [9.885, 5.269, 13.925], [8.354, 2.508, 13.129], [7.693, 1.737, 11.884], [2.252, 5.509, 10.804], [8.426, 7.992, 5.695], [3.658, 2.305, 11.223], [6.179, 7.519, 16.228], [3.906, 7.888, 8.101], [1.665, 5.171, 12.248], [9.047, 0.356, 5.567], [1.273, 0.52, 8.577], [5.052, 3.951, 6.721], [8.095, 9.594, 6.069], [8.754, 8.41, 8.633], [5.688, 4.044, 10.92], [4.809, 7.381, 10.836], [3.103, 2.732, 9.765], [2.573, 0.771, 6.037], [4.541, 2.48, 7.172], [5.128, 10.182, 6.202], [3.601, 6.368, 11.106], [2.554, 10.058, 13.33], [8.608, 9.186, 11.681], [6.506, 5.975, 13.367], [6.671, 5.073, 10.141], [6.346, 8.203, 14.704], [4.957, 3.006, 11.915], [2.678, 4.278, 9.825], [6.065, 1.807, 12.205], [2.347, 10.496, 7.473], [8.014, 0.136, 12.039], [4.578, 6.407, 7.952], [9.148, 3.512, 10.153], [10.405, 3.251, 11.055], [6.166, 6.58, 10.43], [8.088, 2.243, 10.401], [7.896, 7.128, 8.12], [5.435, 1.147, 6.884], [3.135, 2.264, 6.376], [9.962, 4.317, 7.164], [4.46, 3.663, 13.271], [4.354, 2.448, 8.778], [2.32, 7.533, 7.862], [6.473, 6.124, 6.194], [8.878, 5.3, 6.441], [1.109, 0.936, 5.357], [4.301, 8.365, 9.624], [0.96, 6.769, 8.337], [9.624, 3.639, 8.611], [4.681, 8.892, 7.087], [5.628, 5.337, 7.344], [1.855, 1.842, 9.286], [3.78, 10.468, 5.278], [2.336, 8.924, 12.07], [1.472, 0.582, 12.444], [1.016, 10.009, 9.836], [5.386, 5.438, 22.555], [6.641, 1.936, 24.136], [9.136, 1.79, 16.89], [3.105, 3.759, 19.236], [8.109, 5.44, 22.741], [5.387, 1.936, 22.554], [5.349, 0.187, 24.511], [3.598, 4.01, 15.057], [5.347, 7.192, 24.51], [3.493, 9.552, 18.505], [1.407, 7.972, 19.61], [-0.124, 7.839, 16.109], [0.094, 3.688, 24.503], [9.225, 7.188, 23.029], [9.798, 2.906, 15.549], [9.529, 7.062, 20.882], [9.215, 3.519, 20.902], [7.597, 2.807, 19.511], [0.19, 1.684, 20.474], [6.643, 8.934, 24.136], [9.412, 1.966, 18.934], [2.861, 1.939, 22.75], [5.39, 8.933, 22.553], [9.224, 3.688, 23.028], [0.095, 0.187, 24.503], [4.506, 5.589, 18.702], [8.111, 8.937, 22.742], [4.401, -0.036, 20.805], [1.804, 9.437, 14.613], [3.973, 7.191, 23.041], [2.389, 2.516, 14.997], [7.791, 7.186, 24.559], [2.536, 3.688, 24.563], [3.945, 7.336, 20.93], [5.348, 3.69, 24.511], [2.9, 1.794, 18.713], [7.788, 3.688, 24.555], [1.386, 8.937, 24.136], [4.102, 4.097, 20.922], [0.094, 7.188, 24.503], [9.641, 5.238, 18.7], [1.299, -0.043, 20.47], [0.187, 5.11, 20.262], [6.726, 0.922, 19.568], [4.708, 0.9, 18.841], [0.137, 5.432, 22.547], [4.659, 7.668, 16.624], [1.387, 5.436, 24.135], [6.643, 5.438, 24.136], [4.872, 0.715, 16.88], [8.122, 0.307, 16.016], [1.305, 3.288, 20.327], [9.224, 0.189, 23.03], [2.859, 8.94, 22.75], [2.535, 0.189, 24.565], [2.86, 5.44, 22.749], [0.134, 1.936, 22.548], [7.79, 0.187, 24.558], [3.975, 0.189, 23.042], [9.187, 0.086, 20.975], [9.244, 9.204, 16.824], [2.954, 9.074, 20.283], [-0.158, 8.872, 20.373], [3.976, 3.69, 23.039], [7.379, 8.269, 17.046], [5.659, 4.242, 17.488], [5.582, 3.444, 15.635], [0.136, 8.933, 22.548], [8.107, 1.937, 22.742], [1.388, 1.938, 24.135], [2.533, 7.188, 24.564], [5.326, 5.825, 20.46], [2.531, 5.7, 15.114], [2.381, 0.563, 16.454], [0.521, 3.161, 13.286], [10.224, 9.124, 11.97], [6.575, 7.46, 20.15], [6.001, 0.777, 14.81], [2.584, 6.805, 17.37], [5.258, 2.871, 18.904], [6.749, 9.531, 20.782], [7.94, 8.118, 12.668], [3.931, 0.183, 13.788], [6.885, 4.778, 19.511], [7.851, 4.49, 14.614], [1.849, 5.349, 19.168], [8.072, 6.689, 18.696], [5.302, 8.145, 12.208], [0.858, 7.009, 13.818], [9.154, 8.792, 18.789], [3.586, 4.086, 17.124], [7.535, 3.05, 17.514]]}, "run_times": ["melt and quench of 2 cells with the learned potential PET-MAD, 64 runs (164 atoms): 2,941 to 5,178 s each on 4 vCPUs (AMD EPYC, Intel Xeon).", "r²SCAN relaxation in VASP, 128 runs (164 atoms): 1,108 to 4,688 s each on 16 vCPUs (AMD EPYC, Intel Xeon).", "HSE06 single point in VASP, 4 runs (164 atoms): 1,620 to 2,258 s each on 16 vCPUs (AMD EPYC, Intel Xeon)."]}